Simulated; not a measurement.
{"what": "The passage of one Ca atom through monolayer 1H-MoS₂ with a vacancy of one Mo and three of its S neighbours (cut from the upper face).", "series": ["Metals through monolayer 1H-MoS₂ with a vacancy of one Mo and three of its S neighbours (cut from the upper face) (the metal changes)", "Ca through openings in monolayer 1H-MoS₂ (the opening changes)"], "method": "Plane-wave PAW DFT in our DFT code, with a smooth cutoff about 450 eV, Gaussian smearing of 0.01 eV, a dipole correction and a search for lower electronic states at each minimum and top. Structures, and every value that names no other method, are from r²SCAN+rVV10 on Γ alone, at its own lattice constant. The values of HSE06+rVV10, rev-vdW-DF2, RPBE are single points at those structures, and not their own minima or saddles. HSE06's rVV10 has our DFT code's own fitted damping. RPBE has no dispersion. Each value under energies includes the change that r²SCAN+rVV10 gave on a Γ-centred 3×3 k-mesh. The periodic cell is neutral, with one guest, and the sheet free-standing, with no substrate, metal film or field. Energies are static, with no zero-point or thermal terms, and with collinear spin and no spin–orbit coupling.", "search": "The learned potential PET-MAD-S 1.6 proposed the structures: it dropped the atom on up to ten spots of each face (or of one, where they're alike) and put it at 16 random places in the sheet, all within 2.4 Å of the defect's middle, and relaxed 10 ways through, of which 1 had its minima relaxed in DFT. The minima and tops given here were then relaxed in r²SCAN+rVV10, with every atom free and the cell fixed, the tops by a climbing elastic band. The atom was also dropped into the widest channel in r²SCAN+rVV10 itself. The path is the lowest over all those hops, which may be joined through copies by symmetry. Hops that looked far lower than the highest weren't climbed. No path was tried on which the atom stays behind in place of one of the sheet's, so a lower route may exist.", "lab_check": "The barriers are unchecked, as we found no measured one for a metal's passage through a known opening. Against related measurements, mostly on supported sheets or bulk crystals, r²SCAN+rVV10 missed two of our marks. Taking a top under the free atom's energy plus 0.3 eV as passable, it gave 4 of 5 reported outcomes (3 of them inferred with DFT's help), but not the only one that was blocked, Au at bilayer silica. For K on graphene it gave a binding 46% (0.46 eV) stronger, and a height just over 7% lower, than those on graphite, against marks of 25% and 7%. It met our marks on 6 bond lengths in graphene's holes (1.2% off on average; 4 are EXAFS fits of N-doped carbon powders) and on adatoms' sites and magnetism (5 of 6 right, but not Co's site).", "known_errors": "The search can miss a lower path or minimum. A second one, with other random starts and twice the effort, moved 5 of 58 random cases' barriers by over 0.1 eV: one down by 0.4 eV (53%), and four up by 8 to 14%. Another learned potential led DFT to a barrier over 0.1 eV lower in 2 of 27 (by 4 to 5%), and to such a deeper minimum in 1 of 28 (by 7% of its binding). Cells about twice as large moved 10 barriers by 0.05 eV on average (1.5% of their mean, but 45% of the smallest), and their binding energies by up to 7%, though the cases that depend most on the k-mesh weren't among them. In 4 cases VASP, on the same structures, differed by up to 0.02 eV in the barrier (at most 8%) and up to 0.13 eV in the binding energy (29% of that one).", "definitions": "A minimum counts if the guest has pulled none of the sheet's atoms from its place and lies within 3.2 Å of the defect's axis, or else only where no other was found. A landing is the lowest such one that an atom dropped from that side relaxed into, which can lie within the sheet, or at which the proposed paths stopped at over 2.1 Å from the middle on that side, if the way from there has the same top. A barrier is the path's top over that landing, so it leaves out the energy to get away again afterwards. The binding energy is the free atom's and the empty sheet's, less that of the deepest minimum that counts, which needn't lie on the path. A height is over the sheet's middle plane, as that lies about the atom. The solid metal is fcc Ca.", "empty_sheet": {"cell": "Mo26S51", "unstrained_lattice_constant_A": 3.172, "faces_are_alike": false, "widest_straight_channel_radius_to_the_nuclei_A": 1.73, "cell_moment_muB": {"r²SCAN+rVV10": 0.0, "HSE06+rVV10": 0.0, "rev-vdW-DF2": 0.0, "RPBE": 0.0}, "highest_filled_and_lowest_empty_level_from_the_upper_vacuum_eV": {"r²SCAN+rVV10": [-5.88, -4.88], "HSE06+rVV10": [-6.18, -4.74]}, "about": "This is the lowest form that was found from starts near the plain cut. One whose atoms have hopped to other sites could be lower.", "largest_move_as_the_opening_relaxed_A": 2.43, "rebuilt": "Its lowest form that was found, which is used here, has moved one S from a height of -1.6 to 0.8 Å."}, "free_atom_moment_muB": {"r²SCAN+rVV10": 0.0, "HSE06+rVV10": 0.0, "rev-vdW-DF2": 0.0, "RPBE": 0.0}, "outcome": "In r²SCAN+rVV10 the opening holds the atom 2.6 eV more tightly than the perfect sheet does, so getting away costs more than passing.", "energies": {"barrier_from_above_eV": {"r²SCAN+rVV10": 1.24, "HSE06+rVV10": 1.11, "rev-vdW-DF2": 1.29, "RPBE": 1.26}, "barrier_from_below_eV": {"r²SCAN+rVV10": 1.31, "HSE06+rVV10": 1.11, "rev-vdW-DF2": 1.24, "RPBE": 1.27}, "binding_energy_eV": {"r²SCAN+rVV10": 4.38, "HSE06+rVV10": 4.22, "rev-vdW-DF2": 3.87, "RPBE": 3.35}, "top_over_the_free_atom_eV": {"r²SCAN+rVV10": -3.07, "HSE06+rVV10": -3.11, "rev-vdW-DF2": -2.63, "RPBE": -2.08}, "deepest_minimum_over_the_solid_metal_eV": {"r²SCAN+rVV10": -2.15}, "top_over_the_solid_metal_eV": {"r²SCAN+rVV10": -0.83}, "deepest_minimum_over_an_adatom_on_the_perfect_sheet_eV": {"r²SCAN+rVV10": -2.62, "HSE06+rVV10": -2.67, "rev-vdW-DF2": -2.52, "RPBE": -2.6}, "top_over_an_adatom_on_the_perfect_sheet_eV": {"r²SCAN+rVV10": -1.31, "HSE06+rVV10": -1.56, "rev-vdW-DF2": -1.28, "RPBE": -1.33}}, "agreement": {"barrier_from_above": "The 4 functionals span 0.18 eV (15% of r²SCAN+rVV10's value), and agree on the sign.", "binding_energy": "The 4 functionals span 1.03 eV (24% of r²SCAN+rVV10's value), and agree on the sign.", "top_over_the_free_atom": "The 4 functionals span 1.03 eV (34% of r²SCAN+rVV10's value), and agree on the sign."}, "rates": {"about": "log₁₀ of the passages a second of an atom at the upper landing, by Arrhenius's law with an assumed, and not calculated, attempt frequency of 10¹³ per second. It leaves out getting away on the far side, and the atom's leaving by easier ways.", "at_100_C": {"r²SCAN+rVV10": -3.7, "HSE06+rVV10": -2.0, "rev-vdW-DF2": -4.4, "RPBE": -4.0, "spread_in_decades": 2.4}, "at_400_C": {"r²SCAN+rVV10": 3.7, "HSE06+rVV10": 4.7, "rev-vdW-DF2": 3.3, "RPBE": 3.6, "spread_in_decades": 1.3}}, "landing_from_above": {"height_A": 1.11, "nearest_neighbours_A": {"S": [2.55, 2.92, 2.92, 2.93], "Mo": [3.09, 3.1]}, "guest_hirshfeld_moment_muB": 0.0, "guest_bader_charge_e": 1.43, "largest_move_of_a_sheet_atom_A": 1.01, "cell_moment_muB": {"r²SCAN+rVV10": 0.0, "HSE06+rVV10": 0.0, "rev-vdW-DF2": 0.0, "RPBE": 0.0}, "highest_filled_and_lowest_empty_level_from_the_upper_vacuum_eV": {"r²SCAN+rVV10": [-5.5, -4.91], "HSE06+rVV10": [-5.83, -4.79]}}, "landing_from_below": {"height_A": -2.46, "nearest_neighbours_A": {"S": [2.64, 2.74, 2.88], "Mo": [3.14, 3.35]}, "guest_hirshfeld_moment_muB": 0.0, "guest_bader_charge_e": 1.51, "largest_move_of_a_sheet_atom_A": 0.7, "cell_moment_muB": {"r²SCAN+rVV10": 0.0, "HSE06+rVV10": 0.0, "rev-vdW-DF2": 0.0, "RPBE": 0.0}, "highest_filled_and_lowest_empty_level_from_the_upper_vacuum_eV": {"r²SCAN+rVV10": [-5.55, -5.04], "HSE06+rVV10": [-5.87, -4.87]}}, "top_of_the_path": {"height_A": -0.37, "nearest_neighbours_A": {"S": [2.59, 2.59, 2.65], "Mo": [3.18, 3.18, 3.31, 3.31, 3.39, 3.39]}, "guest_hirshfeld_moment_muB": 0.0, "guest_bader_charge_e": 1.39, "largest_move_of_a_sheet_atom_A": 0.96, "cell_moment_muB": {"r²SCAN+rVV10": 0.0, "HSE06+rVV10": 0.0, "rev-vdW-DF2": 0.0, "RPBE": 0.0}, "highest_filled_and_lowest_empty_level_from_the_upper_vacuum_eV": {"r²SCAN+rVV10": [-5.87, -5.49], "HSE06+rVV10": [-6.18, -5.34]}, "energy_of_bending_the_sheet_alone_eV": 1.96}, "path": {"about": "From above to below, in r²SCAN+rVV10, without the finer mesh. Energies count from the landing from above, and the images' include the smearing's entropy.", "steps": [{"minimum_eV": 0.0, "height_A": 1.11, "nearest_neighbours_A": {"S": [2.55, 2.92, 2.92, 2.93], "Mo": [3.09, 3.1]}}, {"hop": "climbed", "top_eV": 1.25, "images_height_A": [1.11, 0.87, 0.32, -0.37, -1.33, -2.09, -2.46], "images_eV": [0.0, 0.16, 0.83, 1.25, 0.67, 0.07, -0.07], "images_cell_moment_muB": [0.0, 0.0, 0.0, 0.0, 0.0, 0.0, 0.0]}, {"minimum_eV": -0.07, "height_A": -2.46, "nearest_neighbours_A": {"S": [2.64, 2.74, 2.88], "Mo": [3.14, 3.35]}}], "crosses_this_far_from_the_axis_A": 0.2}, "structures": {"about": "Cartesian positions in Å, from r²SCAN+rVV10, of the guest and of 24 of the sheet's atoms about its way.", "cell": [[14.276, 8.242, 0.0], [-14.276, 8.242, 0.0], [0.0, 0.0, 17.0]], "empty": ["Mo 3.17 0.05 -0.02", "S 4.70 -0.86 1.54", "S 4.72 -0.91 -1.57", "S -3.02 1.74 1.44", "S -3.20 1.85 -1.69", "S 1.18 -0.68 0.83", "Mo -1.60 2.76 -0.19", "S 0.07 1.60 -1.20", "S -1.56 4.50 1.46", "Mo 1.65 2.79 -0.08", "S 3.13 1.86 1.53", "S 3.20 1.80 -1.61", "S 1.57 4.56 1.51", "S 1.64 4.57 -1.62", "Mo -1.59 -2.82 -0.08", "S -0.04 -3.64 1.53", "S 0.04 -3.67 -1.61", "Mo 1.54 -2.77 -0.02", "S 3.09 -3.64 1.54", "S 3.15 -3.63 -1.57", "S -3.16 -3.64 1.51", "S -4.68 -0.89 1.46", "Mo -3.19 0.00 -0.19", "S -1.35 -0.86 -1.20"], "landing_from_above": ["Ca -0.49 0.28 1.23", "Mo 3.21 -0.04 0.09", "S 4.81 -0.89 1.59", "S 4.69 -0.95 -1.54", "S -3.01 1.74 1.45", "S -3.19 1.84 -1.71", "S 1.70 -0.98 1.64", "Mo -1.60 2.80 -0.18", "S 0.07 1.62 -1.30", "S -1.56 4.55 1.45", "Mo 1.57 2.82 -0.10", "S 3.07 1.88 1.54", "S 3.15 1.71 -1.55", "S 1.53 4.60 1.49", "S 1.62 4.59 -1.65", "Mo -1.66 -2.77 -0.10", "S -0.09 -3.60 1.54", "S 0.09 -3.58 -1.55", "Mo 1.64 -2.76 0.09", "S 3.18 -3.72 1.59", "S 3.17 -3.59 -1.54", "S -3.21 -3.63 1.49", "S -4.72 -0.92 1.45", "Mo -3.22 -0.02 -0.18", "S -1.37 -0.87 -1.30"], "landing_from_below": ["Ca 1.16 -0.38 -2.27", "Mo 3.19 -0.12 0.11", "S 4.79 -0.91 1.63", "S 4.73 -0.99 -1.51", "S -2.98 1.78 1.42", "S -3.22 1.85 -1.71", "S 1.26 -0.69 1.16", "Mo -1.59 2.79 -0.25", "S 0.00 1.95 -1.80", "S -1.53 4.51 1.42", "Mo 1.51 2.82 -0.24", "S 2.99 1.88 1.44", "S 3.12 1.63 -1.61", "S 1.50 4.52 1.42", "S 1.62 4.64 -1.71", "Mo -1.56 -2.79 -0.03", "S -0.04 -3.64 1.59", "S 0.09 -3.57 -1.58", "Mo 1.59 -2.74 0.07", "S 3.13 -3.68 1.60", "S 3.19 -3.61 -1.51", "S -3.17 -3.63 1.53", "S -4.68 -0.90 1.48", "Mo -3.19 0.02 -0.15", "S -1.27 -0.78 -1.06"], "top_of_the_path": ["Ca 0.12 -0.07 -0.37", "Mo 3.25 -0.09 0.21", "S 4.84 -0.92 1.72", "S 4.72 -0.98 -1.43", "S -2.84 1.64 1.25", "S -3.19 1.84 -1.81", "S 1.60 -0.92 1.65", "Mo -1.54 2.89 -0.37", "S 0.04 2.07 -1.83", "S -1.52 4.51 1.39", "Mo 1.57 2.90 -0.20", "S 3.01 1.91 1.53", "S 3.13 1.64 -1.53", "S 1.51 4.59 1.46", "S 1.65 4.69 -1.70", "Mo -1.72 -2.81 -0.20", "S -0.14 -3.56 1.53", "S 0.14 -3.53 -1.53", "Mo 1.70 -2.77 0.21", "S 3.22 -3.73 1.72", "S 3.21 -3.60 -1.43", "S -3.22 -3.61 1.46", "S -4.67 -0.93 1.39", "Mo -3.27 -0.11 -0.37", "S -1.77 -1.07 -1.83"]}, "run_times": ["relaxation with r²SCAN+rVV10 in our DFT code (3 atoms): 6 s on 8 vCPUs (AMD EPYC).", "starting structures, relaxed by the learned potential PET-MAD-S 1.6 (77 atoms): 66 s on 4 vCPUs (AMD EPYC).", "r²SCAN+rVV10 relaxations in our DFT code, with searches for lower electronic states, 31 runs (77 to 78 atoms): 94 to 1,233 s each on 16 vCPUs (AMD EPYC, AMD EPYC 9755, Intel Xeon).", "a search for resting places and paths, by the learned potential PET-MAD-S 1.6 (78 atoms): 1,017 s on 8 vCPUs (AMD EPYC).", "r²SCAN+rVV10 climbing elastic band in our DFT code, with a search for lower electronic states at its top (78 atoms): 4,635 s on 16 vCPUs (Intel Xeon).", "single points in our DFT code, with searches for lower electronic states, by r²SCAN+rVV10, rev-vdW-DF2, RPBE, 5 runs (1 to 78 atoms): 50 to 8,561 s each on 16 vCPUs (AMD EPYC, Intel Xeon).", "HSE06+rVV10 single point in our DFT code, started from r²SCAN+rVV10's, with searches for lower electronic states, 4 runs (1 to 78 atoms): 21 to 137 s each on one H100.", "single points in our DFT code, with searches for lower electronic states, by r²SCAN+rVV10 (77 atoms): 619 s on 16 vCPUs (AMD EPYC).", "HSE06+rVV10 single point in our DFT code, started from r²SCAN+rVV10's, with searches for lower electronic states (77 atoms): 110 s on one H200.", "r²SCAN+rVV10 relaxation of the solid metal in our DFT code (1 atoms): 23 s on 8 vCPUs (AMD EPYC)."]}